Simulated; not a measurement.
{"formula": "LaIr5Si2", "space_group": "Immm", "property": "Mössbauer parameters", "of": {"nucleus": "193Ir"}, "method": {"name": "r²SCAN", "program": "dft", "known_error": "These runs use's own PAW data, which differ from the ground state's."}, "notes": ["Spin–orbit coupling is left out, which can move the gradients at and beside Ir. In our tests it moved some heavy elements' by next to nothing, and Bi's in Bi₂Se₃ by over half."], "structure": {"cell": {"a": 3.908, "b": 6.881, "c": 9.669}, "sites": [["La", "2a", 0, 0, 0], ["Ir", "2d", 0.5, 0, 0.5], ["Ir", "8l", 0, 0.1978, 0.3526], ["Si", "4j", 0.5, 0, 0.2593]], "relaxed_in": "r²SCAN", "starting_structure": "a calculated one from the Alexandria database"}, "values": {"sites": {"Ir1": {"isomer_shift_mm_per_s": 0.17, "quadrupole_splitting_mm_per_s": 2.52, "Vzz_1e21_V_per_m2": 15.7, "asymmetry": 0.51, "Vzz_axis": "along b"}, "Ir2": {"isomer_shift_mm_per_s": -0.07, "quadrupole_splitting_mm_per_s": -2.54, "Vzz_1e21_V_per_m2": -15.5, "asymmetry": 0.61, "Vzz_axis": "towards a neighbouring Si"}}, "mean_isomer_shift_mm_per_s": -0.02}, "ground_state": {"method": "r²SCAN", "program": "dft", "energy_above_hull_meV_per_atom": 52, "magnetic_order": "none"}, "notes_on_the_results": {"notes": ["The parameters are for atoms at rest. Velocities are for the γ ray of 73 keV. The splitting has the sign of eQVzz, for the ground level's tabulated quadrupole moment Q of +751 mb (Stone, IAEA, INDC(NDS)-0833, 2021). A site's number counts its element's sites in the structure's order.", "By Löwdin's projections in the DFT code, Ir1's d orbitals hold 8.02 electrons, and dxy + dx²−y² − (dxz + dyz)/2 − dz² is −0.08, with z along the axis of Vzz; Ir2's d orbitals hold 8.03 electrons, and dxy + dx²−y² − (dxz + dyz)/2 − dz² is +0.06, with z along the axis of Vzz. These counts move charge from anions to cations, so they compare only between sites with like neighbours, and to about 0.03 electron. A positive imbalance makes Vzz more positive, but uneven p orbitals, which aren't counted, often outweigh it.", "The isomer shift is against Ir metal, from the density at the nucleus by a straight line that is fitted to the measured shifts of 7 sites. So few sites make the known error itself unsure, and five of them are complex ions, which we calculated in salts of our own choice."]}, "run_times": {"this_property": ["r²SCAN single point with electric field gradients (8 atoms, 3,600 k-points): 2.4 min on 4 vCPUs (Intel Xeon).", "r²SCAN single point with electric field gradients on a coarser k-mesh as a check (8 atoms, 1,536 k-points): 65 s on 4 vCPUs (Intel Xeon).", "r²SCAN single point (8 atoms, 675 k-points): 26 s on 4 vCPUs (AMD EPYC).", "Together these used 16 vCPU-minutes."]}}